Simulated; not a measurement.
{"formula": "LaSc2NiIr2Sn3", "space_group": "Amm2", "property": "optical response and colour of a metal", "method": {"name": "r²SCAN", "program": "dft", "known_error": "In our tests on 21 metals, its reflectance near 633 nm missed the measured one by 4 percentage points in the median, but by 19 to 28 in copper, TiN and AuAl₂, and in an earlier test by 38 in VN."}, "notes": ["The spectrum is that of independent particles, without local fields or spin–orbit coupling. The free electrons' damping isn't calculated, but taken as 0.1 eV. The transitions between bands are smeared by 0.1 eV, and their lifetimes, which would smooth peaks and dips, are left out.", "A reflectance is a flat surface's at normal incidence, and the colour is that of its mirror reflection in daylight. They and ε are means over polarisations. The film is free-standing and has that mean ε, and the sunlight is AM1.5G. The sphere is far smaller than the wavelength, and a value for a range is a mean over photon energy.", "r²SCAN misplaces the f levels of La, so the transitions from or to them are unreliable.", "The lowest plasmon is taken as the first energy at which ε₁ rises through zero with an ε₂ under 2, or under 5 if that zero is sharp. The strongest peak of energy loss can lie far higher. Over 8 eV ε₁ often grazes zero, so the plasmon can be many eV wide, and another zero could have counted. Its energy hasn't been tested against measurement."], "structure": {"cell": {"a": 3.725, "b": 12.979, "c": 7.421}, "sites": [["La", "2a", 0, 0, 0], ["Sc", "4d", 0, 0.2041, 0.3851], ["Ni", "2a", 0, 0, 0.5836], ["Ir", "4e", 0.5, 0.1725, 0.0874], ["Sn", "2b", 0.5, 0, 0.3426], ["Sn", "4e", 0.5, 0.1321, 0.7089]], "relaxed_in": "r²SCAN", "starting_structure": "a calculated one from the Open Quantum Materials Database"}, "values": {"unscreened_plasma_energy_of_free_electrons_eV": 3.43, "least_unscreened_plasma_energy_over_polarisations_eV": 2.28, "polarisation_of_plasmon_and_onset": "along a", "lowest_plasmon_eV": 14.54, "interband_onset_eV": null, "reflectance_percent": {"450 nm": 52, "550 nm": 51, "633 nm": 50, "650 nm": 51}, "permittivity_at_633_nm": {"ε1": 5.2, "ε2": 20}, "interband_ε2": {"0.5 eV": 51, "0.75 eV": 24, "1 eV": 25, "1.25 eV": 27, "1.5 eV": 28, "2 eV": 20, "3 eV": 17, "5 eV": 9.5}, "colour_CIELAB": {"L*": 76, "a*": 0, "b*": -1, "C*": 1}, "sunlight_absorbed_by_an_opaque_piece_percent": 45, "daylight_through_a_10_nm_film_percent": 22, "width_of_hyperbolic_range_eV": 0.0, "absorption_of_a_small_sphere_in_water_um2_per_um3": {"400 to 700 nm": 12, "700 to 1350 nm": 4.5}, "mean_interband_ε2_from_800_to_2500_nm": 29}, "ground_state": {"method": "r²SCAN", "program": "dft", "energy_above_hull_meV_per_atom": 114, "magnetic_order": "none"}, "notes_on_the_results": {"notes": ["The free electrons' plasma energy is 3.43 eV (5.0 along a, 2.4 along b and 2.3 along c). The plasmon is given for light polarised along a, where the crystal conducts best. That polarisation's ε₁ first rises through zero at 1.88 eV, but with an ε₂ of 17 that is too damped to count as a plasmon. The lowest zero that is sharp, or has little loss, is the plasmon at 14.54 eV.", "For light polarised along a, the ε₂ of the transitions between bands is already over 1 at 0.3 eV, the lowest energy that is looked at, so no onset is given. A clear window, in which it stays under 1 just above the plasmon, is looked for only where the plasmon lies under 5 eV.", "At 633 nm, depending on the polarisation, it reflects 49% along a, 54% along b and 49% along c, a contrast of 5 points.", "The absorption of a small sphere of it in water has no strong, clear peak between 0.5 and 5 eV, but rises to 56 μm² per μm³ by 5 eV. The sphere's plasmon needs ε₁ near −3.5 and a small ε₂.", "From 0.3 eV, the lowest energy that is looked at, to 1.87 eV, ε₁ is negative for one polarisation and positive for another, and that is the widest of several such stretches. But to count as hyperbolic it has to be larger in size than ε₂ in both, and no such range is 0.05 eV wide. Within that stretch it comes nearest at 0.76 eV, where ε is −14 + 30i along a, 15 + 29i along b and 0.34 + 21i along c."]}, "run_times": {"this_property": ["r²SCAN single point with independent-particle optics (9 atoms, 360 k-points, 180-point k-mesh for the optics, 154 bands, k·p interpolation between the k-points): 2.3 min on 4 vCPUs (AMD EPYC)."]}}